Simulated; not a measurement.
{"formula": "MgV2O2F6", "space_group": "C2", "property": "band gap", "method": {"name": "HSE06, without phonons or spin–orbit coupling", "program": "dft", "known_error": "In our tests on seven magnetic oxides of Ti or V, HSE06's gap was 0.9 to 2.2 eV wider than the measured one."}, "notes": ["The least direct gap is taken within one spin.", "Excitations within a partly filled d shell can absorb light far below this gap.", "Coordinates of k are in the reciprocal axes of the conventional cell.", "The remaining notes are on the crystal's structure and ground state.", "r²SCAN+U can choose the wrong magnetic order, or give one to a crystal that really has none.", "A U can give moments to a compound with one d electron that really has none, as it does the metal SrVO₃, and VO₂, whose ions really pair."], "caution": "The crystal's structure or ground state is in some doubt; see the notes after the results.", "structure": {"cell": {"a": 13.388, "b": 4.59, "c": 4.718, "beta": 106.05}, "sites": [["Mg", "2a", 0, 0, 0], ["V", "4c", 0.196, 0.4892, 0.2331], ["O", "4c", 0.2049, 0.2578, 0.5045], ["F", "4c", 0.0852, 0.7399, 0.273], ["F", "4c", 0.0919, 0.2909, 0.9334], ["F", "4c", 0.2015, 0.7887, 0.9177]], "relaxed_in": "r²SCAN+U (U = 1 eV on V)", "starting_structure": "a calculated one from the Materials Project"}, "values": {"band_gap_eV": 3.25, "gap_type": "indirect, but nearly direct", "valence_top_at": "zone-boundary point k = (1, 0, 0)", "conduction_bottom_at": "Γ", "least_direct_gap_eV": 3.27, "least_direct_gap_at": "zone-boundary point k = (1, 0, 0)", "sizes_of_the_largest_moments_within_atomic_spheres_μB": {"V": 0.77, "O": 0.12}}, "ground_state": {"method": "r²SCAN+U", "program": "dft", "energy_above_hull_meV_per_atom": 90, "band_gap_eV": 1.6, "magnetic_order": "ferromagnetic", "kind_of_order_is_decided_in_this_method": false}, "notes_on_the_results": {"notes": ["Both edges belong to the majority spin.", "The remaining notes are on the crystal's structure and ground state.", "Another structure of this formula, one from the Materials Project in space group P1, lies 28 meV per atom below the crystal.", "The magnetic order is undecided, since the lowest states are too close to rank with confidence."]}, "run_times": {"this_property": ["HSE06 single point with band energies (11 atoms, 60 k-points, bands at 5 k-points, spin-polarised): 25 s on 16 vCPUs (AMD EPYC)."]}}